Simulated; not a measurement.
{"formula": "Fe2(SeO4)3", "space_group": "R-3", "property": "band gap", "method": {"name": "HSE06, without phonons or spin–orbit coupling", "program": "dft", "known_error": "In our tests on 44 magnetic insulators of 3d metals, HSE06 missed the measured gap, mostly an edge of absorption, by 0.7 eV on average, and was usually too wide."}, "notes": ["The least direct gap is taken within one spin.", "HSE06's band edges were sought on its k-mesh, at points where the ground state's bands lie at or near their edges, and where its own levels pointed to a narrower gap. So a place that symmetry doesn't fix is usually taken from those bands, and is only rough.", "Excitations within a partly filled d shell can absorb light far below this gap.", "Coordinates of k are in the reciprocal axes of the conventional cell.", "The remaining notes are on the crystal's structure and ground state.", "r²SCAN+U can choose the wrong magnetic order, or give one to a crystal that really has none."], "values": {"band_gap_eV": 3.95, "gap_type": "between opposite spins", "valence_top_at": "zone-boundary point k = (0, 0.5, 1)", "conduction_bottom_at": "near k = (0.65, −0.36, 0.14)", "least_direct_gap_eV": 4.0, "least_direct_gap_at": "zone-boundary point k = (0, 0.5, 1)", "sizes_of_the_largest_moments_within_atomic_spheres_μB": {"Fe": 4.09}}, "structure": {"cell": {"a": 8.526, "c": 23.195}, "sites": [["Fe", "6c", 0, 0, 0.1434], ["Fe", "6c", 0, 0, 0.35], ["Se", "18f", 0.0033, 0.2891, 0.7488], ["O", "18f", 0.0138, 0.8092, 0.1888], ["O", "18f", 0.0421, 0.2004, 0.0884], ["O", "18f", 0.0941, 0.2244, 0.3977], ["O", "18f", 0.0976, 0.2209, 0.7003]], "relaxed_in": "r²SCAN+U (U = 2.5 eV on Fe)", "starting_structure": "a guess, made by putting other elements into another crystal's structure, and relaxing or resizing it with learned potentials"}, "ground_state": {"method": "r²SCAN+U", "program": "dft", "energy_above_hull_meV_per_atom": 0, "band_gap_eV": 2.83, "magnetic_order": "ferrimagnetic"}, "notes_on_the_results": {"notes": ["The valence top is in the spin of the negative moments, and the conduction bottom in the other.", "At their nearest, the two edges' k-points lie 0.27 Å⁻¹ apart.", "The remaining notes are on the crystal's structure and ground state.", "Its opposed Fe moments are equal, as in an antiferromagnet, and it counts as ferrimagnetic only because no symmetry relates their sites."]}, "run_times": {"this_property": ["HSE06 single point with band energies (34 atoms, 16 k-points, bands at 3 k-points, spin-polarised): 92 s on 16 vCPUs (AMD EPYC)."]}}